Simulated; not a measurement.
{"formula": "Rb3AcNb2O8", "space_group": "P-3m1", "property": "refractive index and optical absorption", "method": {"name": "r²SCAN by independent particles, moved to HSE06's gap, without excitons, local fields, phonons or spin–orbit coupling", "program": "dft", "known_error": "In our tests on 54 crystals with direct gaps over 1.2 eV, it missed the refractive index measured below the gap by 3% on average, while Abbe numbers were about a quarter too high, and absorption near the edge was often only half the measured."}, "notes": ["The onsets share the error of HSE06's gap. In our tests on 35 oxides of early transition metals to which it gave over 4 eV, HSE06's gap was always wider than the measured one, mostly an edge of absorption, by 1.0 eV on average.", "The remaining notes are on the crystal's structure and ground state.", "In a wide-gap oxide of Ti, V, Nb, Ta, Mo or W, the gap in r²SCAN is typically 0 to 15% below the measured edge of absorption, by our tests."], "values": {"refractive_index_at_long_wavelengths": 1.76, "electronic_permittivity": 3.1, "refractive_index_at_589_nm": 1.79, "refractive_index_at_589_nm_by_polarisation": {"across c": 1.77, "along c": 1.83}, "birefringence_at_long_wavelengths": 0.059, "birefringence_at_589_nm": 0.062, "abbe_number": 39, "onset_of_direct_absorption_at_1_per_μm_eV": 6.04, "onset_above_band_gap_eV": 0.31, "onset_of_direct_absorption_at_10_per_μm_eV": 6.39, "direct_absorption_at_589_nm_per_μm": 0, "efficiency_of_an_ideal_solar_cell_0.5_μm_thick_by_direct_absorption_percent": 0.0}, "structure": {"cell": {"a": 6.426, "c": 8.069}, "sites": [["Rb", "1a", 0, 0, 0], ["Rb", "2d", "1/3", "2/3", 0.3207], ["Ac", "1b", 0, 0, 0.5], ["Nb", "2d", "1/3", "2/3", 0.7731], ["O", "2d", "1/3", "2/3", 0.995], ["O", "6i", 0.1765, 0.8235, 0.6884]], "relaxed_in": "r²SCAN", "starting_structure": "a calculated one from the Alexandria database"}, "ground_state": {"method": "r²SCAN", "program": "dft", "energy_above_hull_meV_per_atom": 21, "magnetic_order": "none"}, "notes_on_the_results": {"notes": ["Every transition is moved up by 0.89 eV, which makes the least direct gap 5.79 eV, as in HSE06. The band gap in HSE06 is 5.73 eV, and without phonons nothing is absorbed between the two.", "The transition across r²SCAN's least direct gap, at Γ, is weak: its Kane energy 2|p|²/m is 0.34 eV, as a mean over polarisations (0.52 across c and 0.00 along c). That is summed over the 2 transitions within about 0.03 eV of the lowest. The first transition at that point whose mean Kane energy is 1 eV or more lies 0.25 eV higher.", "The polarisations' onsets lie close together: their spread, from where one reaches 1 per μm to where all do, is 0.03 eV.", "Up to 13 eV, the mean ε₂, smoothed by 0.1 eV, has peaks of 4.2 at 6.9 eV, 4.7 at 8.7 eV and 4.3 at 9.7 eV."]}, "run_times": {"this_property": ["HSE06 single point with band energies (14 atoms, 18 k-points, bands at 2 k-points): 20 s on 16 vCPUs (AMD EPYC).", "r²SCAN single point with independent-particle optics, 2 runs (14 atoms, 72 k-points): 23 s (1 k-point for the optics, 55 empty bands) and 11 min (78 empty bands, k·p interpolation between the k-points) on 4 vCPUs.", "Together these used 51 vCPU-minutes."]}}